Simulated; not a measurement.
{"material": "amorphous Ge₃₂Te₄₀Se₂₈", "family": "selector and phase-change alloys", "design": {"base": "Ge", "second": "Te", "second_percent": 40, "third": "Se", "third_percent": 28, "fourth": null, "fourth_percent": 0}, "nominal_atomic_percent": {"Ge": 32.0, "Se": 28.0, "Te": 40.0}, "method": "One cell of this glass, which learned potentials quenched from the melt and DFT then relaxed. One cell's values scatter about the glass's. The melts were cooled under a load, which was chosen to bring six trial glasses near their measured densities. So fast a quench leaves more disorder than a real glass has, and the composition may really crystallise or unmix. VASP then calculated the cells in r²SCAN+rVV10 at one k-point, without spin. A cell counts as relaxed if no force is over 0.15 eV/Å. A learned potential proposes how the ions follow a strain or a field, and directions in which it slides are pinned. That can leave one cell's modulus a fifth too high. The moduli are Voigt's averages, an upper bound. Neighbours are counted within 0.4 Å of the sum of their covalent radii but not across four-membered rings, and their means are over the atoms. The mean bond length averages each kind of bond's median. The formation energy is from the elements' crystals and molecules, whose runs had their own cutoff and k-meshes, with no correction. The electrons' responses are plain r²SCAN's. The spectrum is of independent electrons on a finer mesh, with the empty bands raised by HSE06's shift. Tauc's line is fitted where α is 100,000 to 400,000 per cm. The index is at 1550 nm, from that spectrum alone. The index leaves out the defects' absorption, below the Tauc gap or under 0.25 eV in r²SCAN. A nearly gapless cell's index can be a fifth from the others'.", "check_against_measurements": {"summary": "Against measurements on chalcogenide films and glasses, this method's mean error, and its root-mean-square error in a change, were: density 3% low and 4% (32 cases, and 1 with no value); Young's modulus 14% low and 20% (32 cases); index 7% high and 11% (18 cases); dielectric constant κ 4% high and 24% (8 cases, and 2 with no value); Tauc gap 22% low and 29% (27 cases). Over amorphous materials of all sorts, they were 1% high and 2% for 50 bond lengths, and 1% high and 13% for 53 coordination numbers. Between like materials the Tauc gap did no better than predicting no change. There were too few cases to judge dielectric constant κ. No formation energy or thermal conductivity was compared.", "properties": {"density": {"bar": "met", "least_change_taken_as_resolved": "10%"}, "Young's modulus": {"bar": "missed, with an error in a change of 20%, against a bar of 13% and 44% for predicting no change", "least_change_taken_as_resolved": "22%"}, "refractive index": {"bar": "missed, with an error in a change of 11%, against a bar of 3.5% and 22% for predicting no change", "least_change_taken_as_resolved": "13%"}, "mean bond length": {"bar": "missed, with an error in a change of 2.7% among films, against a bar of 2% and 22% for predicting no change", "least_change_taken_as_resolved": "4%"}, "mean coordination number": {"bar": "missed, with an error in a change of 13% (15% among films), against a bar of 10% and 69% for predicting no change", "least_change_taken_as_resolved": "17%"}}, "failed": {"Tauc gap, between like materials": "an error in a change of 29%, against a bar of 9% and 24% for predicting no change"}}, "atoms_in_the_cell": {"Ge": 32, "Se": 28, "Te": 40}, "density_g_per_cm3": 4.894, "youngs_modulus_gpa": 19.219, "mean_coordination": 2.66, "mean_bond_length_angstrom": 2.551, "formation_energy_ev_per_atom": -0.038, "static_dielectric_constant": 19.601, "refractive_index": 3.66, "tauc_gap_ev": 0.765, "bulk_modulus_gpa": 13.176, "shear_modulus_gpa": 7.645, "electronic_dielectric_constant": 10.876, "hse06_gap_between_levels_at_gamma_ev": 0.714, "failures": [], "structure_from_the_learned_potential": {"cubic_cell_side_angstrom": 14.853, "positions_angstrom": {"Ge": [[1.538, 5.875, 10.343], [4.583, 9.563, 11.726], [3.722, 10.839, 4.552], [13.809, 13.926, 8.014], [4.2, 8.199, 1.829], [7.465, 6.634, 10.546], [8.999, 13.307, 8.25], [3.846, 1.019, 13.719], [13.248, 6.712, 11.934], [14.684, 14.712, 1.288], [8.805, 9.942, 9.835], [11.419, 13.983, 0.53], [9.325, 1.386, 6.814], [10.093, 4.626, 8.298], [3.383, 12.82, 11.567], [1.858, 7.407, 13.824], [9.745, 10.972, 0.871], [9.876, 7.773, 2.921], [0.997, 2.464, 5.209], [3.015, 5.289, 4.568], [4.274, 3.784, 0.824], [9.292, 12.209, 12.241], [2.407, 14.764, 8.724], [3.79, 14.262, 5.173], [0.17, 9.553, 5.087], [10.014, 4.473, 11.977], [2.038, 12.049, 3.197], [11.964, 8.911, 6.512], [4.13, 14.361, 1.497], [6.66, 5.873, 3.64], [13.103, 0.504, 4.451], [11.69, 4.13, 4.293]], "Se": [[10.528, 14.234, 12.068], [1.174, 12.989, 7.793], [5.698, 6.384, 8.973], [5.156, 11.816, 12.727], [0.123, 10.722, 2.993], [5.016, 6.282, 5.35], [2.151, 14.507, 12.753], [5.648, 14.535, 14.535], [10.316, 0.409, 8.77], [11.193, 3.562, 10.119], [7.655, 4.555, 11.667], [3.131, 9.199, 14.8], [13.325, 0.097, 14.058], [11.866, 11.534, 0.049], [4.47, 12.265, 6.304], [10.592, 10.39, 11.61], [1.615, 14.149, 4.223], [2.924, 12.365, 1.042], [12.808, 13.653, 2.676], [4.377, 14.0, 9.762], [8.081, 11.949, 14.289], [9.113, 8.625, 0.817], [8.252, 3.457, 7.355], [3.042, 3.152, 3.697], [13.914, 10.385, 6.993], [8.218, 7.429, 4.604], [5.438, 14.549, 3.452], [2.753, 1.408, 0.985]], "Te": [[11.384, 9.802, 3.825], [2.586, 8.827, 5.744], [2.779, 4.303, 8.643], [14.202, 3.988, 3.44], [14.469, 8.616, 13.229], [10.949, 6.63, 13.099], [7.464, 12.475, 10.295], [7.134, 3.323, 3.717], [12.079, 5.111, 6.677], [13.55, 7.522, 4.559], [12.354, 13.34, 5.975], [1.394, 5.455, 0.617], [14.719, 4.555, 11.865], [0.655, 7.985, 9.08], [0.825, 1.212, 10.332], [10.584, 1.703, 4.385], [9.301, 11.693, 3.343], [3.6, 1.387, 6.877], [5.923, 6.37, 1.114], [1.164, 5.015, 6.507], [9.905, 11.005, 7.453], [12.822, 7.464, 9.445], [1.659, 10.888, 11.34], [7.532, 14.427, 6.374], [10.487, 2.846, 13.921], [6.892, 2.876, 1.064], [1.939, 7.102, 2.871], [6.159, 8.696, 7.952], [3.478, 6.686, 11.886], [14.312, 12.555, 12.007], [13.615, 2.328, 1.115], [10.783, 5.455, 2.191], [4.043, 9.986, 9.113], [8.752, 0.916, 13.168], [7.096, 8.634, 12.17], [9.474, 7.128, 8.931], [5.647, 9.959, 3.086], [12.638, 12.416, 9.859], [14.025, 1.685, 8.154], [4.3, 3.369, 12.882]]}}, "structure_relaxed_by_dft": {"cubic_cell_side_angstrom": 14.844, "positions_angstrom": {"Ge": [[1.467, 5.699, 10.444], [4.637, 9.563, 11.786], [3.772, 10.865, 4.597], [13.862, 13.994, 8.022], [4.141, 8.253, 1.818], [7.407, 6.598, 10.479], [8.998, 13.242, 8.259], [3.825, 1.104, 13.618], [13.107, 6.709, 11.89], [14.79, 14.621, 1.285], [8.968, 9.868, 9.916], [11.412, 13.948, 0.584], [9.301, 1.33, 6.75], [9.93, 4.627, 8.188], [3.37, 12.801, 11.612], [1.725, 7.44, 13.852], [9.792, 10.932, 0.864], [9.915, 7.725, 2.889], [1.048, 2.37, 5.286], [3.048, 5.242, 4.592], [4.249, 3.819, 0.768], [9.304, 12.261, 12.297], [2.436, 14.799, 8.785], [3.821, 14.311, 5.189], [0.215, 9.562, 5.156], [9.916, 4.401, 11.87], [2.094, 12.049, 3.223], [12.044, 8.932, 6.57], [4.118, 14.429, 1.475], [6.636, 5.84, 3.452], [13.157, 0.442, 4.467], [11.63, 4.024, 4.215]], "Se": [[10.354, 14.366, 12.242], [1.226, 13.023, 7.815], [5.602, 6.427, 8.922], [5.131, 11.81, 12.829], [0.185, 10.695, 3.038], [5.114, 6.166, 5.295], [2.113, 14.516, 12.757], [5.618, 14.594, 14.491], [10.209, 0.432, 8.789], [11.103, 3.556, 9.983], [7.56, 4.464, 11.529], [2.97, 9.256, 14.825], [13.333, 0.095, 14.077], [11.916, 11.506, 0.049], [4.523, 12.305, 6.332], [10.692, 10.493, 11.641], [1.627, 14.154, 4.238], [2.985, 12.38, 1.055], [12.897, 13.583, 2.69], [4.403, 14.028, 9.834], [8.062, 11.877, 14.325], [9.146, 8.597, 0.799], [8.162, 3.395, 7.154], [3.011, 3.166, 3.62], [13.974, 10.412, 7.051], [8.211, 7.338, 4.511], [5.429, 14.646, 3.419], [2.714, 1.456, 0.924]], "Te": [[11.43, 9.743, 3.825], [2.638, 8.866, 5.82], [2.761, 4.123, 8.716], [14.18, 3.901, 3.528], [14.279, 8.585, 13.268], [10.757, 6.638, 12.938], [7.493, 12.252, 10.284], [7.304, 3.343, 3.359], [11.995, 4.956, 6.616], [13.619, 7.474, 4.703], [12.336, 13.341, 6.057], [1.324, 5.493, 0.699], [14.528, 4.518, 12.001], [0.703, 7.846, 9.165], [0.803, 1.261, 10.361], [10.584, 1.547, 4.313], [9.349, 11.629, 3.343], [3.633, 1.446, 6.934], [5.825, 6.445, 0.947], [1.205, 4.889, 6.57], [9.909, 10.955, 7.468], [12.828, 7.402, 9.35], [1.605, 10.905, 11.282], [7.594, 14.296, 6.284], [10.583, 2.876, 13.845], [6.988, 3.247, 0.627], [1.947, 7.145, 2.984], [6.138, 8.731, 7.9], [3.366, 6.783, 11.889], [14.332, 12.581, 12.037], [13.658, 2.213, 1.126], [10.905, 5.479, 2.089], [4.175, 10.159, 9.154], [8.658, 0.968, 13.74], [7.193, 8.579, 12.154], [9.409, 7.138, 8.828], [5.652, 9.954, 3.074], [12.653, 12.588, 9.887], [14.071, 1.772, 8.097], [4.066, 3.526, 12.806]]}}, "run_times": ["melt and quench on a learned NEP in LAMMPS, and an anneal on PET-MAD-S 1.6, 6 runs (100 atoms): 1,005 to 1,067 s each on 4 vCPUs (AMD EPYC).", "r²SCAN+rVV10 relaxation in VASP, 6 runs (100 atoms): 582 to 2,028 s each on 16 vCPUs (AMD EPYC, Intel Xeon).", "r²SCAN response to a field in VASP, 4 runs (100 atoms): 1,343 to 4,058 s each on 16 vCPUs (AMD EPYC, Intel Xeon).", "r²SCAN+rVV10 force constants in VASP, 4 runs (100 atoms): 549 to 784 s each on 16 vCPUs (AMD EPYC).", "r²SCAN+rVV10 elastic constants in VASP, 6 runs (100 atoms): 669 to 1,291 s each on 16 vCPUs (AMD EPYC, Intel Xeon).", "HSE06 levels in VASP, 4 runs (100 atoms): 179 to 266 s each on 16 vCPUs (AMD EPYC, Intel Xeon).", "r²SCAN optical spectrum in VASP, 4 runs (100 atoms): 446 to 829 s each on 16 vCPUs (AMD EPYC, Intel Xeon)."]}